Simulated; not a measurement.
{"formula": "Ba2MgBi2", "space_group": "Cmc2_1", "property": "point defect", "of": {"defect": "Eu on Ba's site", "site": ["Ba", "4a", 0, 0.0325, 0]}, "method": {"name": "r²SCAN+rVV10 supercell at one k-point, searched from several starting structures in PBEsol, corrected for its size, and set against HSE06's band edges", "program": "VASP 6.6.1, with our DFT code for the band edges and the permittivity, and pydefect 0.10.1 for the correction", "known_error": "Levels of a 4f shell weren't checked against measurement, but in r²SCAN Eu's lay 1.1 and 2.9 eV nearer the valence band, in two crystals, than an empirical model of spectra puts them; formation energies were 0.5 eV off for Schottky and Frenkel pairs, nearly all in halides, and a like calculation of neutral oxygen vacancies was 0.8 eV off."}, "notes": ["Charges from +1 to −1 were calculated, in a supercell of 50 atoms whose images lie 12.9 Å apart. There, at one mean-value k-point, away from Γ, VASP relaxed eleven defect structures with PBEsol, and then, with r²SCAN+rVV10, the best at each charge that the defect held. A relaxation stops, often at its first step in the second functional, once it is predicted to gain under 4 meV more in the first or 8 meV in the second, and that gain is counted. One that runs out of steps may have up to 50 meV left. The size correction (after Kumagai and Oba) uses a static permittivity of 16.1 to 16.4 by axis. Of two sites it is on the one that is lowest at a charge of +1, by 0.39 eV in PBEsol. Its other charges were started only there, and on another site its levels may differ.", "The remaining notes are on the crystal's structure and ground state.", "The ground state's two gaps alone don't show whether spin–orbit coupling has inverted the bands.", "Without spin–orbit coupling, the gap in r²SCAN+rVV10 of a compound of Pb, Bi or Po can be far wider than the real one, as it is in PbTe and Bi₂Te₃.", "With spin–orbit coupling a gap in r²SCAN+rVV10 is usually too narrow, unless the bands are inverted, so it needn't be nearer the real one than the gap without."], "caution": "Some of these results are doubtful; see the notes after them.", "values": {"host_band_gap_eV": 0.95, "stable_charges": [0], "further_charges_may_be_stable": true, "transition_levels": [], "formation_energy_with_fermi_level_at_valence_band_top_eV": {"+1": 0.09, "0": 0.05}, "formation_energy_with_fermi_level_in_mid_gap_eV": 0.05, "growth_for_these_energies": {"favours_the_defect": "most", "chemical_potentials_from_elements_at_0_K_eV": {"Eu": -0.74, "Ba": -0.79}, "in_equilibrium_with": ["solid BaEuMgBi₂ (structure by analogy)"]}, "unpaired_electrons": {"0": 7}}, "structure": {"cell": {"a": 4.996, "b": 18.659, "c": 8.538}, "sites": [["Ba", "4a", 0, 0.0325, 0], ["Ba", "4a", 0, 0.205, 0.3254], ["Mg", "4a", 0, 0.4076, 0.148], ["Bi", "4a", 0, 0.1686, 0.7278], ["Bi", "4a", 0, 0.4372, 0.7929]], "relaxed_in": "r²SCAN+rVV10", "starting_structure": "a calculated one from the Open Quantum Materials Database"}, "ground_state": {"method": "r²SCAN+rVV10", "program": "our DFT code", "energy_above_hull_meV_per_atom": 0, "magnetic_order": "none"}, "notes_on_the_results": {"notes": ["Aligned by the mean electrostatic potential, HSE06's valence-band top lies 0.16 eV below r²SCAN+rVV10's, and its conduction-band bottom level with r²SCAN+rVV10's, whose gap is 0.79 eV with the supercell's settings. These values leave out spin–orbit coupling, which narrows the ground state's gap by 0.42 eV. Unless it is said below, a deep level stays put while those edges move, so its depth changes by that edge's shift.", "The defect is neutral at every Fermi level, with no level in the gap. No positive state was found to be stable in the gap (though the crossing (+1/0) lies only 0.04 eV inside the valence band).", "At a charge of 0, with seven unpaired electrons and 98% of the atoms' spin on one Eu, it has 5 Bi at 3.30 to 3.52 Å and 4 Mg at 3.55 to 4.04 Å, where Ba had 5 Bi at 3.44 to 3.58 Å and 4 Mg at 3.64 to 4.06 Å.", "Where Eu has a partly filled d or f shell, its levels are less sure, since r²SCAN misplaces such a shell. Spin–orbit coupling is left out, though it is strong in the f shell of Eu. At a charge of +1 the defect misses being stable only because an empty level with a wide orbital is taken to move with the valence-band top. If that level is really the defect's own, the defect may turn positive in the gap after all.", "At a charge of +1, where it isn't stable, the last carriers may be the band's own, which only so small a cell holds near the defect. Each charge's spin was set by Hund's rule. Only the nearest neighbours are listed, so longer bonds may be left out.", "Another form of this crystal is 3 meV per atom lower, so this one may be unstable to a distortion that this supercell can't hold."]}, "run_times": {"this_property": ["Our DFT code, r²SCAN single point, 2 runs (10 atoms): 17 s (24 k-points) and 34 s (144 k-points) on 4 vCPUs (AMD EPYC).", "Our DFT code, r²SCAN single point with band energies (10 atoms, 60 k-points, bands at 102 k-points): 25 s on 16 vCPUs (AMD EPYC).", "Our DFT code, r²SCAN single point with band energies (10 atoms, 60 k-points, bands at 11 k-points): 23 s on 4 vCPUs (AMD EPYC).", "Our DFT code, HSE06 single point with band energies (10 atoms, 48 k-points, bands at 2 k-points): 2.0 min on 32 vCPUs (AMD EPYC).", "Our DFT code, r²SCAN single point with band energies (10 atoms, 48 k-points, bands at 4 k-points): 14 s on 4 vCPUs (Intel Xeon).", "Our DFT code, r²SCAN DFPT Γ-point phonons, permittivity and Born charges with their ground state (10 atoms, 60 k-points, 540-point k-mesh for the density and further k-points of its own for the field's response): 3.2 min on 16 vCPUs (AMD EPYC).", "pydefect, finite-size charge corrections, 10 runs: 2 to 3 s each on 4 vCPUs (AMD EPYC), summing to 26 s.", "Its runs, timed or not, include those on the perfect crystal, and any on an element, but not those behind its hull of competing phases."]}}